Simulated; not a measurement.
{"formula": "Cs2SiCl6", "space_group": "Fm-3m", "property": "relaxed structure and formation energy", "method": {"name": "r²SCAN+rVV10", "program": "dft"}, "notes": ["A learned potential took the relaxation's first steps, and DFT finished it. No distortion of lower symmetry was looked for, except any that an order of spins or orbitals brings, so the crystal may be unstable against one.", "The hull is built from a list of measured and predicted phases of these elements, in the same method. Most of those were relaxed by a learned potential and then loosely by DFT, which in a few left the potential's cell as it was.", "The formation energy is relative to bcc Cs, diamond Si and Cl₂ molecules.", "Our list of phases has no other structure of this formula, so none was compared.", "The gap of a halide in r²SCAN+rVV10 is typically 25 to 35% too narrow, by our tests."], "structure": {"cell": {"a": 10.085}, "sites": [["Cs", "8c", 0.25, 0.25, 0.25], ["Si", "4a", 0, 0, 0], ["Cl", "24e", 0.2213, 0, 0]], "relaxed_in": "r²SCAN+rVV10", "before_relaxation": {"source": "a calculated one, made by putting other elements into a structure from the Materials Project or the Crystallography Open Database and relaxing it with the learned potential PET-OMat", "space_group": "Fm-3m", "cell": {"a": 10.507}, "sites": [["Cs", "8c", 0.25, 0.25, 0.25], ["Si", "4a", 0, 0, 0], ["Cl", "24e", 0.2138, 0, 0]]}}, "values": {"formation_energy_eV_per_atom": -1.889, "energy_above_hull_meV_per_atom": 0, "cohesive_energy_eV_per_atom": 3.47, "band_gap_eV": 3.71, "gap_is_direct": true, "least_direct_gap_eV": 3.71, "density_g_per_cm3": 3.28, "volume_Å3_per_atom": 28.49, "magnetic_order": "none", "dimensions_of_bonding": 3, "is_polar": false, "nearest_neighbours_Å": {"Si–Cl": 2.23, "Cs–Cl": 3.58}, "neighbours": {"Cs": "12 Cl at 3.58 Å [CsCl₁₂ cuboctahedron]", "Si": "6 Cl at 2.23 Å [SiCl₆ octahedron]", "Cl": "1 Si at 2.23 Å and 4 Cs at 3.58 Å"}, "lowest_mixture_of_other_formulas": [{"formula": "SiCl4", "space_group": "P2_1/c", "share_of_atoms": 0.556, "formation_energy_eV_per_atom": -1.5, "structure_is_from": "the Materials Project"}, {"formula": "CsCl", "space_group": "Pm-3m", "share_of_atoms": 0.444, "formation_energy_eV_per_atom": -2.341, "structure_is_from": "the Materials Project"}], "energy_above_that_mixture_meV_per_atom": -15}, "notes_on_the_results": {"notes": ["The relaxed crystal is itself among the listed phases, one built by analogy with a form of Cs₂GeCl₆.", "No moments survive from a start with parallel spins.", "The band gap is direct, at Γ."], "on_the_method": {"known_error": "On compounds with a large volume per atom in our tests, it missed measured formation enthalpies by 0.06 eV per atom and volumes by 1.7% on average. Its competing phases and elements may have used any of our builds. Put on one zero, their energies agreed within 0.13 meV per atom in nine of ten, but about one magnetic run in fifty ended in another state."}}, "run_times": {"relaxation_and_ground_state": ["r²SCAN+rVV10 single point, 2 runs (9 atoms): 6 s (4×4×4 k-mesh, spin-polarised) and 9 s (6×6×6 k-mesh) on 4 vCPUs (Intel Xeon).", "r²SCAN+rVV10 relaxation (9 atoms, 4×4×4 k-mesh, 5 steps): 19 s on 4 vCPUs (Intel Xeon Platinum 8124M).", "r²SCAN+rVV10 single point with band energies, 2 runs (9 atoms, 4×4×4 k-mesh): 7 s (bands at 20 k-points) and 7 s (bands at 2 k-points) on 4 vCPUs (Intel Xeon).", "Together these used 3.2 vCPU-minutes."]}}